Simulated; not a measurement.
{"formula": "HfPdSn", "space_group": "F-43m", "property": "relaxed structure and formation energy", "method": {"name": "r²SCAN", "program": "dft", "known_error": "On alloys and other crystals with few anions or none in our tests, it missed measured formation enthalpies by 0.05 eV per atom and volumes by 1.5% on average."}, "notes": ["A learned potential took the relaxation's first steps, and DFT finished it. No distortion of lower symmetry was looked for, except any that an order of spins or orbitals brings, so the crystal may be unstable against one.", "The values with spin–orbit coupling rest on a further run, with no atom moved. All the others leave it out.", "The hull is built from a list of measured and predicted phases of these elements, in the same method. Most of those were relaxed by a learned potential and then loosely by DFT, which in a few left the potential's cell as it was.", "In our tests the cohesive energies of 22 transition metals missed by 0.4 eV per atom on average, and a compound carries its elements' errors in proportion.", "In an intermetallic compound, boride, carbide or silicide of a transition metal, the gap in r²SCAN can be too wide as well as too narrow."], "caution": "Some of these results are doubtful; see the notes after them.", "values": {"formation_energy_eV_per_atom": -0.774, "energy_above_hull_meV_per_atom": 0, "cohesive_energy_eV_per_atom": 5.35, "band_gap_eV": 0.48, "gap_is_direct": false, "least_direct_gap_eV": 1.56, "density_g_per_cm3": 10.6, "volume_Å3_per_atom": 21.07, "magnetic_order": "none", "formation_energy_with_spin_orbit_eV_per_atom": -0.772, "band_gap_with_spin_orbit_eV": 0.48, "least_direct_gap_with_spin_orbit_eV": 1.37, "dimensions_of_bonding": 3, "is_polar": false, "nearest_neighbours_Å": {"Hf–Pd": 2.74, "Pd–Sn": 2.74}, "neighbours": {"Hf": "4 Pd at 2.74 Å and 6 Sn at 3.16 Å", "Pd": "4 Hf at 2.74 Å and 4 Sn at 2.74 Å", "Sn": "4 Pd at 2.74 Å and 6 Hf at 3.16 Å"}, "lowest_mixture_of_other_formulas": [{"formula": "Pd2HfSn", "space_group": "Fm-3m", "share_of_atoms": 0.667, "formation_energy_eV_per_atom": -0.706, "structure_is_by_analogy": true}, {"formula": "Hf5Sn4", "space_group": "P6_3/mcm", "share_of_atoms": 0.25, "formation_energy_eV_per_atom": -0.436, "structure_is_from": "the Materials Project"}, {"formula": "HfSn2", "space_group": "P6_222", "share_of_atoms": 0.083, "formation_energy_eV_per_atom": -0.264, "structure_is_from": "the Materials Project"}], "energy_above_that_mixture_meV_per_atom": -172}, "measured": ["Measured at an unlisted temperature: a = 6.299 Å (Marazza et al., Journal of the Less-Common Metals 39, 341, 1975; COD 1527754). The relaxed volume is 1.1% larger.", "Measured: volume 20.83 Å³/atom (diffraction)."], "structure": {"cell": {"a": 6.323}, "sites": [["Hf", "4a", 0, 0, 0], ["Pd", "4c", 0.25, 0.25, 0.25], ["Sn", "4b", 0.5, 0.5, 0.5]], "relaxed_in": "r²SCAN", "before_relaxation": {"source": "a measured one from the Crystallography Open Database", "space_group": "F-43m", "cell": {"a": 6.299}, "sites": [["Hf", "4a", 0, 0, 0], ["Pd", "4c", 0.25, 0.25, 0.25], ["Sn", "4b", 0.5, 0.5, 0.5]]}}, "notes_on_the_results": {"notes": ["With a gap as narrow as this crystal's, r²SCAN can put the wrong valley lowest, as it does in Ge.", "The formation energy is relative to hcp Hf, fcc Pd (ferromagnetic in r²SCAN, unlike the real metal; the moments lower it by about 10 meV per atom) and grey Sn.", "Learned potentials relaxed some other structures of this formula and put them higher, and DFT didn't calculate them. The nearest are in space groups Pnma and P2_1/m, and are estimated to lie about 165 and 190 meV per atom higher.", "The relaxed crystal is itself among the listed phases, one from the Materials Project, and the Materials Project or the COD lists a sample in its space group.", "No moments survive from a start with parallel spins.", "The band gap is indirect, from Γ to X. The least direct gap lies at X."]}, "run_times": {"relaxation_and_ground_state": ["r²SCAN single point, 4 runs (3 atoms): from 5 s (6×6×6 k-mesh) to 10 s (5×5×5 k-mesh, spin-polarised) on 4 vCPUs, summing to 30 s.", "r²SCAN relaxation (3 atoms, 7×7×7 k-mesh, 4 steps): 15 s on 4 vCPUs (AMD EPYC).", "r²SCAN single point with band energies, 2 runs (3 atoms, 7×7×7 k-mesh): 5 s (bands at 5 k-points) and 10 s (bands at 73 k-points) on 4 vCPUs.", "r²SCAN+SOC single point with band energies (3 atoms, 6×6×6 k-mesh, bands at 9 k-points): 15 s on 4 vCPUs (AMD EPYC).", "Together these used 5.0 vCPU-minutes."]}}